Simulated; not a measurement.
{"formula": "NaIrTl2H6", "space_group": "P-3m1", "property": "band gap", "method": {"name": "HSE06, without phonons or spin–orbit coupling, but for the values that name the coupling", "program": "dft", "known_error": "In our tests on nine compounds of Pd, Pt or Ir without moments, none an oxide, fluoride or chloride, HSE06 missed the measured gap by 0.3 eV on average, either way."}, "notes": ["If this gap lies between the filled and the empty d levels of Ir, excitations within that shell can absorb light far below it.", "HSE06's band edges were sought on its k-mesh, at points where the ground state's bands lie at or near their edges, and where its own levels pointed to a narrower gap. So a place that symmetry doesn't fix is usually taken from those bands, and is only rough.", "The change that spin–orbit coupling makes to the gap is from HSE06 made self-consistent with it.", "Coordinates of k are in the reciprocal axes of the conventional cell."], "structure": {"cell": {"a": 5.419, "c": 5.755}, "sites": [["Na", "1a", 0, 0, 0], ["Ir", "1b", 0, 0, 0.5], ["Tl", "2d", "1/3", "2/3", 0.2756], ["H", "6i", 0.1478, 0.8522, 0.6627]], "relaxed_in": "r²SCAN", "starting_structure": "a calculated one from the Alexandria database"}, "values": {"band_gap_eV": 2.78, "gap_type": "indirect", "valence_top_at": "M", "conduction_bottom_at": "L", "least_direct_gap_eV": 3.17, "least_direct_gap_at": "near k = (0, 0.41, 0.35)", "band_gap_with_spin_orbit_eV": 2.78, "least_direct_gap_with_spin_orbit_eV": 3.11}, "ground_state": {"method": "r²SCAN", "program": "dft", "energy_above_hull_meV_per_atom": 52, "band_gap_eV": 2.41, "band_gap_with_spin_orbit_eV": 2.34, "magnetic_order": "none"}, "run_times": {"this_property": ["HSE06 single point with band energies, 2 runs (10 atoms): 11 s (72 k-points, bands at 2 k-points) and 11 s (3×3×3 k-mesh, bands at 4 k-points) on 16 vCPUs (Intel Xeon).", "HSE06+SOC single point with band energies (10 atoms, 3×3×3 k-mesh, bands at 4 k-points): 78 s on 16 vCPUs (Intel Xeon).", "Together these used 27 vCPU-minutes."]}}